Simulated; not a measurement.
{"title": "Further dissociation, on bare Al(111): first Ti(NMe₂)₄ dissociates at its bond to NMe₂; and in this step the fragment gives NMe₂ to the face", "sort": "further dissociation", "process": "Steps of this sort occur in chemical vapour and atomic layer deposition. These molecules and this surface are one of many combinations that were calculated for comparison, and need not be a working process.", "equation": "Ti(NMe₂)₃* → Ti(NMe₂)₂* + NMe₂*", "notation": "A star marks what is bound to the surface. NMe₂ is dimethylamido.", "surface": "bare Al(111), carrying the product of Ti(NMe₂)₄ → Ti(NMe₂)₃* + NMe₂*. Its Ti atom is bonded to three Al of the face's own", "molecules": ["Ti(NMe₂)₄, tetrakis(dimethylamido)titanium (TDMAT)"], "series": [{"series": "on several surfaces: first Ti(NMe₂)₄ dissociates at its bond to NMe₂; and in this step the fragment gives NMe₂ to the face", "what_changes": "the surface", "here": "bare Al(111)"}, {"series": "on bare Al(111): first TiL₄ dissociates at its bond to L; and in this step the fragment gives L to the face", "what_changes": "the ligand L", "here": "NMe₂"}, {"series": "on bare Al(111): Ti(NMe₂)₄ loses one NMe₂ after another, the first as it arrives from the gas", "what_changes": "the number of ligands already lost", "here": 1}], "method": {"slab": "The slab was cut from the bulk crystal, with 4 atomic layers. The lowest 2 are held at the bulk's places. The cell has r²SCAN+rVV10's own lattice constants. For this record DFT relaxed all but the 32 held atoms of the slab's 101 (Al₆₄TiC₈H₂₄N₄), in a periodic cell of 11.28 by 11.28 Å at 120° (1.10 nm²) that is 25 Å high.", "dft": "Plane-wave PAW DFT in our DFT code, with a cutoff of 510 eV (around which the plane waves fade out), a 3×3 mesh of k-points centred on Γ, Gaussian smearing of 0.2 eV and a dipole correction. Structures were converged on r²SCAN+rVV10's own forces, to 0.03 eV/Å unless a doubt says otherwise, by our optimiser, in which a learned potential only chooses the next point. Each energy is then a single point with a search for lower electronic states, magnetic ones included. The values in rev-vdW-DF2 and RPBE are such single points on r²SCAN+rVV10's structures, and not those methods' own minima or saddles. RPBE has no dispersion term, so can put a state that dispersion binds, as it does a large adsorbed molecule, far too high.", "search": "Paths were searched with the potential PET-MAD (PET-MAD-S 1.6, learned from r²SCAN without spin), with D3(BJ) added. From 9 choices of reacting atoms it relaxed 224 poses with the bonds half made, tried to climb from 37 of them to saddles, and drove the bonds from 20 other starts, and found 24 paths, repeats included. The choices were of these sorts: towards an Al atom bonded to several Al and one Ti; towards an Al atom bonded to several Al and one N; towards an Al atom bonded to several Al; towards an Al atom bonded to several Al and one N and one Ti. A second learned potential made 162 further searches for saddles. The path that is given began as the second potential's proposal. 9 of the lowest paths were then tried in DFT. The record gives one that runs downhill from the gas if there is one, and otherwise the lowest, preferring those without side reactions. Each saddle has a negative curvature in DFT, and was followed down on both sides. A lower path, or another reaction altogether, may exist. For the product, DFT also began from a like step's form, with this step's elements put in and relaxed on a learned potential.", "zero_point_terms": "They are harmonic, from the vibrations of 15 atoms at and around the reacting bonds, with all the others held. Each is for r²SCAN+rVV10's own states, and needn't suit a method whose value is between others.", "warnings": "The optimiser's points go through the program's interface for dynamics, which can warn of a trajectory's energy whenever the search jumps to an unrelated structure. A real change of electronic state at a given structure shows against its single point, and is then listed as a doubt."}, "known_errors": ["This sort of step hasn't been checked against measurements. Where 17 of our saddles' energies from the gas were set against experiments, mostly for small molecules on silicon and metals, r²SCAN+rVV10 was off by 0.38 eV on average (70% of their mean size), and too low in 16. On the same structures the error was 0.30 eV (55%) in rev-vdW-DF2, 0.28 eV (51%) in RPBE.", "In 97 random steps of this kind, searched with one potential, a second search with twice the tries found a path more than 0.1 eV lower, or one with no barrier, in 16, where barriers averaged 0.9 eV. Three slower ones hadn't ended, and neither search can find a mechanism that wasn't among its routes.", "On our structures, mostly of non-metals, VASP's single points repeated 133 of r²SCAN+rVV10's barriers to 0.008 eV on average (1% of their mean size), and 159 reaction energies to 0.012 eV (1%). A finer k-mesh moved such values by under 0.01 eV on average (under 1%), and by 0.17 eV at most.", "Energies are electronic ones, extrapolated to no smearing, with no zero-point, thermal or entropy terms and no spin–orbit coupling. They hold for this slab and coverage, and the slab's size wasn't varied for this case."], "doubts": ["Some of these results are doubtful; see the notes after them."], "reacting_bonds": {"site_and_mechanism": "towards an Al atom bonded to several Al", "bonds_to_break": ["Ti65–N67"], "pairs_that_the_search_drew_together": ["N67–Al62"]}, "outcome": "One saddle was found on the path.", "values": [{"quantity": "barrier", "definition": "The energy of the saddle less that of the surface before the step. The path itself starts 0.37 eV above the latter, and no barrier between those two was calculated.", "eV": {"r²SCAN+rVV10": 0.86, "rev-vdW-DF2": 0.7, "RPBE": 0.7}, "agreement": "The slab's 2 methods with dispersion span 0.16 eV, or 19% of r²SCAN+rVV10's value.", "zero_point_term_to_add_eV": {"r²SCAN+rVV10": 0.0}}, {"quantity": "reverse barrier", "definition": "The energy of the saddle less that of the path's end.", "eV": {"r²SCAN+rVV10": 0.05, "rev-vdW-DF2": 0.0, "RPBE": 0.01}, "agreement": "The slab's 2 methods with dispersion span 0.05 eV.", "zero_point_term_to_add_eV": {"r²SCAN+rVV10": 0.0}}, {"quantity": "reaction energy", "definition": "The energy of the path's end less that of the surface before the step. It's negative where the step releases energy. The product is the minimum in which this path ends, and may not be the lowest.", "eV": {"r²SCAN+rVV10": 0.81, "rev-vdW-DF2": 0.7, "RPBE": 0.69}, "agreement": "The slab's 2 methods with dispersion agree on the sign, and span 0.11 eV, or 14% of r²SCAN+rVV10's value. RPBE, without dispersion, has the same sign as r²SCAN+rVV10.", "zero_point_term_to_add_eV": {"r²SCAN+rVV10": 0.0}}, {"quantity": "reaction energy to the lowest product found", "definition": "The same equation's energy, to the lowest product found, which DFT relaxed from a form that this or a like step had reached. This case's series take this value. In it Ti65 is bonded to N85, N94, Al50, Al55, Al54 and Al51; N67 is bonded to C68, C66, Al60 and Al61.", "eV": {"r²SCAN+rVV10": 0.69, "rev-vdW-DF2": 0.59, "RPBE": 0.51}, "agreement": "The slab's 2 methods with dispersion agree on the sign, and span 0.10 eV, or 14% of r²SCAN+rVV10's value. RPBE, without dispersion, has the same sign as r²SCAN+rVV10."}], "rate_constants": {"about": "log₁₀ of rates in s⁻¹ over one saddle at one site, by harmonic transition-state theory. Each takes its method's energies, and r²SCAN+rVV10's quantum vibrations of the atoms that the zero-point terms cover, with those under 50 cm⁻¹ raised to that. The spread is that of the methods with dispersion. It isn't the whole error, since tunnelling, other paths, anharmonic motion and the other atoms' entropy are left out. None is given where a barrier is too low for the theory, or from a molecule that the method binds by under 3kT. They haven't been checked against measurements, and aren't rates of growth or etching.", "tables": [{"of": "From the surface before the step over the saddle.", "rates": [{"celsius": 100, "log10_per_second": {"r²SCAN+rVV10": 0.9, "rev-vdW-DF2": 3.1, "RPBE": 3.1}, "spread_in_decades": 2.2}, {"celsius": 200, "log10_per_second": {"r²SCAN+rVV10": 3.4, "rev-vdW-DF2": 5.1, "RPBE": 5.1}, "spread_in_decades": 1.7}, {"celsius": 300, "log10_per_second": {"r²SCAN+rVV10": 5.0, "rev-vdW-DF2": 6.4, "RPBE": 6.4}, "spread_in_decades": 1.4}, {"celsius": 400, "log10_per_second": {"r²SCAN+rVV10": 6.1, "rev-vdW-DF2": 7.3, "RPBE": 7.3}, "spread_in_decades": 1.2}]}, {"of": "Backwards from the path's end over the saddle.", "rates": [{"celsius": 100, "log10_per_second": {"r²SCAN+rVV10": 11.7, "rev-vdW-DF2": null, "RPBE": null}}, {"celsius": 200, "log10_per_second": {"r²SCAN+rVV10": 11.8, "rev-vdW-DF2": null, "RPBE": null}}, {"celsius": 300, "log10_per_second": {"r²SCAN+rVV10": 11.9, "rev-vdW-DF2": null, "RPBE": null}}, {"celsius": 400, "log10_per_second": {"r²SCAN+rVV10": 12.0, "rev-vdW-DF2": null, "RPBE": null}}]}]}, "states": {"about": "All of these are r²SCAN+rVV10's, unless a key names another method. An atom's number is its place in the cell, and a bonded neighbour is any atom within about 1.3 times the sum of the covalent radii, which at a saddle can be a mere contact. Energies count from the surface before the step, with any arriving gas far away. An imaginary wavenumber is from DFT's curvature along a direction that the optimiser's model gave, so its size is a lower limit. Bader's charges are left out where their basins were doubtful, and on a slab with covalent bonds between like atoms, where their signs can mislead. Löwdin's are on another scale, and are too positive by the electrons that their orbitals miss, as their mean shows. Atoms' moments are Hirshfeld's. A d band's centre is taken from 10 eV below the Fermi level to 5 eV above. The dipole is the whole cell's, and is positive where its positive end is on top.", "in_order": [{"state": "the surface before the step", "is": "a minimum", "energy_eV": 0.0, "lengths_Å": {"Ti65–N67": 1.91, "N67–Al62": 4.13}, "bonded_neighbours_Å": {"Al62": "9 Al at 2.78 to 2.88", "Ti65": "N67 1.91, N85 1.93, N94 2.12, Al50 2.82, Al55 2.90, Al54 2.96", "N67": "C68 1.44, C66 1.45, Ti65 1.91"}, "loewdin_charges_e": {"Al62": 0.0, "Ti65": 1.13, "N67": -0.39, "mean of all atoms": 0.04}, "work_function_eV": 2.85, "d_band_centres_from_the_fermi_level_eV": {"Ti65": 0.4}, "dipole_e_Å": 0.77}, {"state": "the path's start", "is": "a minimum", "energy_eV": 0.37, "lengths_Å": {"Ti65–N67": 2.21, "N67–Al62": 2.0}, "other_bonds_since_the_reactants": "Al62–Ti65 formed, and Al45–Al62 and Al46–Al62 parted"}, {"state": "the saddle", "is": "a saddle", "energy_eV": 0.86, "lengths_Å": {"Ti65–N67": 3.29, "N67–Al62": 1.88}, "imaginary_wavenumber_per_cm": 44, "bonded_neighbours_Å": {"Al62": "N67 1.88, Al50 2.71, Al63 2.89, Al51 2.89, Al61 2.94, Al57 2.98, Al58 3.12", "Ti65": "N85 1.92, N94 2.15, Al55 2.70, Al50 2.70, Al51 2.88, Al54 3.06", "N67": "C68 1.45, C66 1.45, Al62 1.88"}, "loewdin_charges_e": {"Al62": 0.37, "Ti65": 1.03, "N67": -0.47, "mean of all atoms": 0.04}, "moments_muB": {"cell": 0.71, "Al62": 0.0, "Ti65": 0.72, "N67": 0.0}, "work_function_eV": 2.98, "dipole_e_Å": 0.67, "other_bonds_since_the_reactants": "Al34–Al62, Al45–Al62 and Al46–Al62 parted"}, {"state": "the path's end", "is": "a minimum", "energy_eV": 0.81, "lengths_Å": {"Ti65–N67": 3.89, "N67–Al62": 1.86}, "bonded_neighbours_Å": {"Al62": "N67 1.86, Al50 2.76, Al63 2.86, Al51 2.92, Al57 2.92, Al61 2.94, Al58 3.03", "Ti65": "N85 1.91, N94 2.10, Al55 2.64, Al50 2.67, Al54 2.96, Al51 2.98", "N67": "C66 1.44, C68 1.45, Al62 1.86"}, "loewdin_charges_e": {"Al62": 0.39, "Ti65": 1.01, "N67": -0.47, "mean of all atoms": 0.04}, "moments_muB": {"cell": 0.66, "Al62": 0.0, "Ti65": 0.67, "N67": 0.0}, "work_function_eV": 2.99, "dipole_e_Å": 0.67, "other_bonds_since_the_reactants": "Al34–Al62, Al45–Al62 and Al46–Al62 parted"}]}, "structures": {"about": "Positions in Å of the reacting groups and the atoms that hold them, with the vacuum along +z. The slab is periodic in its plane, so two bonded atoms may be printed a cell apart. The minima and saddles are r²SCAN+rVV10's.", "the path's start": "Al50 4.26 -0.88 12.66; Al51 2.74 2.00 13.74; Al54 6.89 -0.76 13.39; Al55 5.51 1.71 13.00; Al62 1.83 -0.68 13.71; Ti65 4.41 0.20 15.18; C66 1.60 -0.15 16.53; N67 2.50 -0.84 15.59; C68 2.71 -2.20 16.11; C84 4.53 0.89 17.73; N85 4.76 1.57 16.47; N94 6.44 -0.69 15.32", "the saddle": "Al50 4.14 -0.93 12.76; Al51 2.77 1.87 13.55; Al54 6.89 -0.75 13.32; Al55 5.56 1.77 13.00; Al62 1.60 -0.78 13.68; Ti65 4.66 0.33 15.10; C66 0.54 -0.64 16.31; N67 1.70 -1.04 15.54; C68 2.23 -2.27 16.10; C84 3.54 0.76 17.95; N85 4.41 1.09 16.85; N94 6.56 -0.65 15.26", "the path's end": "Al50 4.10 -0.90 12.87; Al51 2.82 1.75 13.46; Al54 6.95 -0.80 13.28; Al55 5.63 1.78 12.96; Al62 1.46 -0.82 13.69; Ti65 4.91 0.36 15.07; C66 0.15 -0.83 16.24; N67 1.36 -1.16 15.51; C68 2.00 -2.30 16.13; C84 3.41 0.68 17.77; N85 4.43 1.01 16.81; N94 6.71 -0.71 15.26"}, "notes_on_the_results": {"doubts": ["The single point of the saddle has a force of 0.16 eV/Å, where the run that made its structure had 0.02. That run had no spin, and the single point has moments.", "The single point of the path's end has a force of 0.15 eV/Å, where the run that made its structure had 0.02. That run had no spin, and the single point has moments."]}, "run_times": ["search for the lowest product with the learned potential PET-MAD and D3(BJ), 2 runs (101 atoms): 632 to 636 s each on 16 vCPUs (AMD EPYC).", "first guesses at the step's saddles with the learned potential PET-MAD and D3(BJ), 2 runs (101 atoms): 444 to 660 s each on 16 vCPUs (AMD EPYC, Intel Xeon).", "relaxations with a learned potential, and not DFT, 2 runs (101 atoms): 31 to 102 s each on one shared H100.", "checks of the proposed structures with the learned potential PET-MAD and D3(BJ), 3 runs (101 atoms): 26 to 428 s each on 8 vCPUs (AMD EPYC, Intel Xeon).", "r²SCAN+rVV10 relaxation in our DFT code, with the learned potential PET-MAD choosing the steps, 11 runs (64 to 101 atoms): 28 to 879 s each on 16 vCPUs (AMD EPYC, AMD EPYC 9755, Intel Xeon).", "r²SCAN+rVV10 single point in our DFT code, with a search for lower electronic states, 14 runs (64 to 101 atoms): 92 to 877 s each on 16 vCPUs (AMD EPYC, AMD EPYC 9755, Intel Xeon).", "r²SCAN+rVV10 relaxation of a molecule in our DFT code, with the learned potential PET-MAD choosing the steps (37 atoms): 38 s on 16 vCPUs (AMD EPYC).", "r²SCAN+rVV10 single point of a molecule in our DFT code, with a search for lower electronic states (37 atoms): 40 s on 16 vCPUs (AMD EPYC).", "search for the step's paths with the learned potential PET-MAD and D3(BJ) (101 atoms): 4,888 s on 16 vCPUs (AMD EPYC).", "searches for saddles and their ends with a learned potential, and not DFT, 3 runs (101 atoms): 6 to 165 s each on one shared H100.", "turning groups about their bonds, with no energies: 5 s on 4 vCPUs (Intel Xeon).", "r²SCAN+rVV10 search for saddles and their ends in our DFT code, with the learned potential PET-MAD choosing the steps (101 atoms): 6,124 s on 16 vCPUs (Intel Xeon).", "rev-vdW-DF2 single point in our DFT code, with a search for lower electronic states, 2 runs (101 atoms): 168 to 304 s each on 16 vCPUs (AMD EPYC 9755).", "RPBE single point in our DFT code, with a search for lower electronic states, 2 runs (101 atoms): 151 to 267 s each on 16 vCPUs (AMD EPYC 9755).", "rev-vdW-DF2 single points on 2 structures in our DFT code, with a search for lower electronic states (101 atoms): 475 s on 16 vCPUs (AMD EPYC 9755).", "RPBE single points on 2 structures in our DFT code, with a search for lower electronic states (101 atoms): 423 s on 16 vCPUs (AMD EPYC 9755).", "r²SCAN+rVV10 force constants by finite differences in our DFT code, 3 runs (101 atoms): 1,178 to 1,854 s each on 16 vCPUs (AMD EPYC, AMD EPYC 9755, Intel Xeon 6975P-C)."]}